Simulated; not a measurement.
{"formula": "VMn2B4", "space_group": "Immm", "property": "magnetocrystalline anisotropy and orbital moments", "method": {"name": "r²SCAN with spin–orbit coupling, in the projected form, by second variation, summed by tetrahedra", "program": "dft", "known_error": "On 20 ferromagnetic metals in our tests, given their measured structures and orders, it had the measured easy direction for 16 and the anisotropy constant within a factor of two for 10, but another order can reverse its sign. r²SCAN has no unique form for spins that can tilt. On 60 random magnets with small cells, in the DFT code but with smearing, older PAW data and coarser k-meshes, the spin–orbit part in its multicollinear form, which we trust less, differed from the projected form's by a median of 21%, and had the other sign for 6. In the projected form, second variation came within 10% of self-consistent runs for 56 of the 58 of those that had both."}, "notes": ["The anisotropy field is 2K/M, the magnetic hardness is √(K/μ₀M²), and the bound on the energy product is for a coercivity as large as that field.", "The anisotropy is for 0 K, and includes the dipolar energy. We haven't tested the orbital moments against measurements.", "An element's sites are numbered as they come in the structure.", "The remaining notes are on the crystal's structure and ground state.", "r²SCAN can give a metal moments that are too large, or that the real one lacks, and can choose the wrong order."], "structure": {"cell": {"a": 2.956, "b": 3.023, "c": 12.762}, "sites": [["V", "2a", 0, 0, 0], ["Mn", "4j", 0.5, 0, 0.1862], ["B", "4i", 0, 0, 0.4323], ["B", "4j", 0.5, 0, 0.3582]], "relaxed_in": "r²SCAN", "starting_structure": "a calculated one, made by putting other elements into a structure from the Materials Project or the Crystallography Open Database and relaxing it with the learned potential PET-OMat"}, "values": {"anisotropy_constant_MJ_per_m3": 0.65, "anisotropy_energy_meV_per_magnetic_atom": 0.12, "easy_axis": "a", "hard_axis": "b", "direction_is_clear_of_the_k_point_error": true, "anisotropy_field_T": 1.8, "magnetic_hardness_parameter": 0.97, "bound_on_the_energy_product_kJ_per_m3": 171, "spin_magnetisation_T": 0.93, "orbital_moments_μB": {"spins along a": {"Mn": 0.016}, "spins along c": {"Mn": 0.013}}}, "ground_state": {"method": "r²SCAN", "program": "dft", "energy_above_hull_meV_per_atom": 0, "magnetic_order": "ferromagnetic"}, "notes_on_the_results": {"notes": ["Spin–orbit coupling is added to the collinear state by second variation. In r²SCAN the spin moments within atomic spheres are Mn 2.28, B2 −0.07 μB.", "The easiest direction is a. Spins along c cost 0.115 meV per magnetic atom more, and along b, the hardest, 0.139. The barrier between the first two is K = 0.65 MJ/m³, to within about 0.01 from the k-points and how they are summed.", "In meV per magnetic atom, the energy along c less that along a is made of +0.078 from spin–orbit coupling in second variation with smearing, +0.001 from removing the smearing and +0.037 from the dipolar fields between the atoms (without a sample's shape). Half the change in each element's spin–orbit energy is V +0.012, Mn +0.064, B +0.000. That splits what two elements cause together equally between them, and would add up to the first part if second order were exact.", "Orbital moments are means over a site's atoms, projected on orthogonalised (Löwdin) atomic orbitals, in second variation, and positive where parallel to the atom's spin.", "The dipolar part is summed over the spin density of the run without spin–orbit coupling. It leaves out each atom's field on itself, taking an atom to be all the points that lie nearest to it.", "In its projected form, r²SCAN sees the spin density only along the direction that is being tested, so a tilt of the spins away from that direction has no exchange field.", "The finest k-mesh has 5,400 points. The directions' energies are summed on it by tetrahedra, which have no smearing but converge more slowly with the k-mesh. The density, the spin and orbital moments and the elements' shares have a Gaussian smearing of 0.1 eV. The PAW data and the cutoff, of 528 eV, are the defaults of the DFT code."]}, "run_times": {"this_property": ["r²SCAN single point (7 atoms, 675 k-points, spin-polarised): 16 s on 4 vCPUs (Intel Xeon).", "NumPy and SciPy, dipolar sum over the spin density: 3 s on 4 vCPUs (Intel Xeon).", "r²SCAN single point with force-theorem magnetic anisotropy, continued from the converged state (7 atoms, 675 k-points, 5,400-point k-mesh for the non-self-consistent bands, spin-polarised): 2.6 min on 4 vCPUs (Intel Xeon).", "Together these used 12 vCPU-minutes."]}}